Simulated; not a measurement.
{"formula": "Ba2Si", "space_group": "Fm-3m", "property": "spin–orbit splittings at the band edges", "method": {"name": "r²SCAN with spin–orbit coupling", "program": "dft", "known_error": "In our tests on 11 semiconductors with no atom heavier than tellurium, r²SCAN's split-off energies were typically 5% under the measured ones (in Carrier and Wei, arXiv:cond-mat/0403409), while its gaps are usually too narrow, and its spin splittings have had only one test against measurement (Sakano et al., arXiv:1205.3005)."}, "notes": ["The bands, and so the gap, were made self-consistent with spin–orbit coupling, with no atom moved.", "The crystal has an inversion, which with time reversal keeps every level twofold, so no band's spins are split."], "caution": "Some of these results are doubtful; see the notes after them.", "structure": {"cell": {"a": 7.991}, "sites": [["Ba", "8c", 0.25, 0.25, 0.25], ["Si", "4a", 0, 0, 0]], "relaxed_in": "r²SCAN", "starting_structure": "a calculated one from the Open Quantum Materials Database"}, "values": {"r²SCAN_gap_without_the_coupling_eV": 0.19, "r²SCAN_gap_with_the_coupling_eV": 0.13, "valence_top_at": "X", "conduction_bottom_at": "X", "valence_spin_splitting_meV": 0, "valence_spin_splitting_coefficient_α_eV_Å": 0, "conduction_spin_splitting_meV": 0, "conduction_spin_splitting_coefficient_α_eV_Å": 0}, "ground_state": {"method": "r²SCAN", "program": "dft", "energy_above_hull_meV_per_atom": 32, "magnetic_order": "none"}, "notes_on_the_results": {"notes": ["In so narrow a gap the coupling may have inverted the bands, which this calculation doesn't check.", "Without the coupling, neither edge is a threefold level that lies clear of the other bands, so no split-off energy is given.", "The remaining notes are on the crystal's structure and ground state.", "The crystal lies 32 meV per atom above another structure of this formula, one from the Materials Project in space group Pnma.", "In r²SCAN, a gap as narrow as this crystal's is often half the real one, or less."]}, "run_times": {"this_property": ["r²SCAN+SOC single point with band energies (3 atoms, 5×5×5 k-mesh, with a search for the band edges over many further k-points): 6 s on 16 vCPUs (AMD EPYC)."]}}